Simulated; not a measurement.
{"formula": "FeRh4Al5", "space_group": "P4/mmm", "property": "orbital make-up of the electronic states", "method": {"name": "r²SCAN, with Löwdin's projections of the states", "program": "our DFT code", "known_error": "In our tests on 61 crystals, our DFT code and VASP agreed within 0.05 eV on a centre and 1 point on a share nine times in ten, but another choice of orbitals often changes a share by 10 to 60% of itself, and typically moves a centre by 0.1 eV, or by 0.3 for an early metal's d and 0.7 for a metal's p."}, "notes": ["Our DFT code projects the states on free atoms' orbitals, made orthogonal by Löwdin's method, and our own script averages over energy, so counts and shares are approximate.", "A shell's centre is the mean energy of the middle 80% of its filled states, over all its element's atoms, and its marks are the means around their 10% and 90% points. Its count includes its share of the bonds, so a formally empty shell has one too.", "Energies are from the Fermi level, and states are counted down to −12 eV, or −17 for Al 3p. A shell may have gaps between its marks, so its centre is a mean and needn't be a level. Weight in a distant band can pull a mark far out, and the centre too.", "Densities of states are of both spins, and are converged to about 5%, except beside narrow peaks and in dips. Those at the Fermi level are averaged over about 0.1 eV, so beside a steep edge they take in its tail.", "The rest of the states lies in shells that aren't named, such as most elements' outer s, or in no orbital, as between the atoms. Most metals' empty p shells aren't projected on, so their neighbours' counts and shares take in part of that weight.", "The remaining notes are on the crystal's structure and ground state.", "r²SCAN puts the magnetic metals Cr, Fe and Co too low in energy beside many of their compounds, so one that has been made can seem unstable, most of all where that element is among its competing phases."], "caution": "The crystal's structure or ground state is in some doubt; see the notes after the results.", "values": {"filled_shells": {"Fe 3d": {"electrons_per_atom": 7.2, "centre_eV": -1.25, "lower_mark_eV": -3.5, "upper_mark_eV": -0.4}, "Rh 4d": {"electrons_per_atom": 8.5, "centre_eV": -3.38, "lower_mark_eV": -5.8, "upper_mark_eV": -1.7}, "Al 3p": {"electrons_per_atom": 2.1, "centre_eV": -4.46, "lower_mark_eV": -8.0, "upper_mark_eV": -1.4}}, "states_at_the_fermi_level_per_eV_per_atom": 0.23, "mean_states_per_eV_per_atom_in_ranges_from_the_fermi_level": {"−1.5 to 0 eV": 0.57, "−0.3 to 0 eV": 0.28, "0 to 0.3 eV": 0.21, "0 to 1.5 eV": 0.37}, "shares_at_the_fermi_level_percent": {"Rh 4d": 39, "Fe 3d": 33, "Al 3p": 18, "the rest": 9}, "states_at_the_fermi_level_per_eV_per_atom_of_its_element": {"Fe 3d": 0.77, "Rh 4d": 0.22, "Al 3p": 0.085}}, "structure": {"cell": {"a": 2.952, "c": 14.735}, "sites": [["Fe", "1a", 0, 0, 0], ["Rh", "2g", 0, 0, 0.1962], ["Rh", "2g", 0, 0, 0.3987], ["Al", "1d", 0.5, 0.5, 0.5], ["Al", "2h", 0.5, 0.5, 0.0898], ["Al", "2h", 0.5, 0.5, 0.295]], "relaxed_in": "r²SCAN", "starting_structure": "a calculated one from the Open Quantum Materials Database"}, "ground_state": {"method": "r²SCAN", "program": "our DFT code", "energy_above_hull_meV_per_atom": 10, "magnetic_order": "antiferromagnetic", "kind_of_order_is_decided_in_this_method": false}, "notes_on_the_results": {"notes": ["Within 1.5 eV of the Fermi level the density of states, per eV and atom and averaged over about 0.1 eV, is highest (0.76) at the lower end of that range. Within 1.5 eV of the Fermi level it is lowest (0.19) at +0.30 eV.", "The remaining notes are on the crystal's structure and ground state.", "The magnetic order is undecided, since the lowest states are too close to rank with confidence. DFT often gives a metal weak moments that the real one lacks, so this one's may not be real."]}, "run_times": {"this_property": ["Our DFT code, r²SCAN single point with density of states (20 atoms, 243 k-points, 1,280-point k-mesh for the density of states, spin-polarised): 55 s on 16 vCPUs (AMD EPYC)."]}}